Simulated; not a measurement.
{"material": "Pm-3m Ni₃Ge(111) on Fm-3m Cu(111)", "family": "joints between two conductors", "design": {"substrate": "Cu", "film": "Ni3Ge", "fit": 1}, "method": "One abrupt interface between two stoichiometric slabs in vacuum, at 0 K, with the film strained to the substrate. Indices are on the axes of each space group's standard setting. Each crystal was relaxed beforehand in r²SCAN+rVV10 in VASP. The learned potential PET-MAD ranked its faces and endings, and with D3 chose the arrangement, and but for magnetic metals and some other magnets set the film's thinning and inner displacements and each slab's far face, which DFT holds as they are. r²SCAN+rVV10 in our DFT code (PAW, 480 eV, dipole correction) relaxed up to 6 Å on each side of the interface, and the same atoms of each slab alone, for up to three pairs of endings. The values are those of the pair with the highest work of separation less the cost of its two cuts, which is the potential's less what the bare slabs gain in DFT.", "check_against_measurements": {"summary": "The works were compared with published values for 30 pairs. The 6 pairs of solid elements, whose values rest on estimated surface energies, were 0.27 J/m² off (root mean square), but the 24 of a metal on a carbide, nitride or boride, mostly measured as liquid drops and then raised by 28% (the median by which the solid metals' calculated surface energies exceed their liquids' measured surface tensions), were 1.3 J/m² too high on average, and their differences hardly beat predicting none (1.15 against 1.26 J/m²). The work functions of 41 faces, nearly all of elements, were 0.31 eV off, and 0.11 eV too low on average. Works between other compounds, and the distance, are unchecked. About a fifth of the library was added after this comparison: most of its magnets, ordered alloys and semimetals, every crystal of over 24 atoms, and those with Pr, Nd or a noble gas.", "properties": {"work of separation": {"bar": "missed, with an error in a change of 1.18 J/m², against a bar of 0.45 and 1.44 for predicting no change", "least_change_taken_as_resolved": "1.45 J/m²"}, "contact potential": {"bar": "missed, with an error in a change of 0.41 eV, against a bar of 0.30 and 0.82 for predicting no change", "least_change_taken_as_resolved": "0.45 eV"}}}, "warnings": ["Nothing tests how far the two crystals would react in time, or whether this interface could be grown. Other faces, endings or oxygen contents can give very different values."], "substrate": {"formula": "Cu", "space_group": "Fm-3m", "lattice_lengths_A": [3.569, 3.569, 3.569], "face": "(111)", "cells_in_the_ending": 1, "outer_planes_before_relaxing": "Cu, Cu at 2.1 Å", "bare_work_function_eV": 4.93}, "film": {"formula": "Ni3Ge", "space_group": "Pm-3m", "lattice_lengths_A": [3.523, 3.523, 3.523], "face": "(111)", "cells_in_the_ending": 1, "outer_planes_before_relaxing": "Ni₃Ge, Ni₃Ge at 2.0 Å", "on_the_relaxed_bare_face": "each element's outermost atom lies at a depth of 0.0 Å for Ge and 0.1 Å for Ni", "note": "The lattice lengths are the unstrained crystal's, and the bare levels the strained film's.", "bare_work_function_eV": 5.0}, "fit": "1 cell of Ni₃Ge(111) on 4 of Cu(111), with [1-10] along [10-1], in 22.1 Å² and 48 atoms; the film is strained by +1.3% and +1.3% in the plane and −0.8% along its normal", "values": {"work_of_separation_J_per_m2": 3.82, "shortest_distance_across_A": 2.5, "contact_potential_eV": 0.07}, "standard_errors": {}, "definitions": {"work_of_separation_J_per_m2": "The energy to part the interface into two relaxed slabs, with the film still strained.", "shortest_distance_across_A": "The shortest distance between an atom of the substrate and one of the film.", "contact_potential_eV": "The film's work function less the substrate's, on the bare faces that join."}, "search": ["the learned potential PET-MAD, with D3's dispersion, relaxed 32 placings, and has a work of separation of 4.12 J/m² for this one", "Ni₃Ge ends, before relaxing and in one cell of its face, in Ni₃Ge, Ni₃Ge at 2.0 Å"], "other_endings": [], "bonding": "shortest distance across 2.50 Å (Ni–Cu, the film's atom first); contacts within 1.17 times their covalent radii and 0.7 Å of both atoms' shortest: Ni–Cu 40.8 per nm² at 2.50–2.51 Å, Ge–Cu 13.6 per nm² at 2.58 Å", "structure": {"cell_A": [[5.048, 0.0, 0.0], [-2.524, 4.372, 0.0], [0.0, 0.0, 35.84]], "symbols": "Cu Cu Cu Cu Cu Cu Cu Cu Cu Cu Cu Cu Cu Cu Cu Cu Cu Cu Cu Cu Cu Cu Cu Cu Ni Ni Ni Ge Ni Ni Ni Ge Ni Ni Ni Ge Ni Ni Ni Ge Ni Ni Ni Ge Ni Ni Ni Ge", "substrate_atoms": 24, "positions_from_the_learned_potential_A": [[1.26, 0.72, 6.77], [-0.0, 1.45, 8.8], [0.0, 0.0, 10.83], [1.26, 0.73, 12.86], [0.0, 1.46, 14.9], [2.52, 4.36, 16.94], [0.0, 2.91, 6.77], [-1.26, 3.64, 8.8], [-1.26, 2.19, 10.83], [-0.0, 2.91, 12.87], [-1.26, 3.65, 14.9], [-1.26, 2.18, 16.93], [3.79, 0.72, 6.77], [2.52, 1.45, 8.8], [2.53, 0.0, 10.83], [3.79, 0.73, 12.87], [2.52, 1.46, 14.9], [0.01, 4.36, 16.94], [2.52, 2.91, 6.77], [1.26, 3.64, 8.8], [1.27, 2.19, 10.83], [2.53, 2.91, 12.87], [1.26, 3.64, 14.89], [1.26, 2.19, 16.94], [2.52, 4.37, 28.97], [0.01, 4.36, 28.97], [1.26, 2.19, 28.97], [3.78, 2.18, 29.07], [2.53, 1.46, 27.0], [-0.01, 1.46, 27.0], [-1.26, 3.63, 27.0], [1.27, 3.64, 27.01], [0.0, 2.91, 25.0], [2.53, 2.91, 25.0], [3.79, 0.72, 25.0], [1.26, 0.72, 24.99], [2.52, 4.37, 22.99], [0.0, 4.37, 22.99], [1.26, 2.18, 22.99], [3.79, 2.18, 23.0], [2.53, 1.45, 20.99], [-0.0, 1.45, 20.99], [-1.26, 3.64, 20.99], [1.26, 3.64, 20.98], [-0.0, 2.9, 18.98], [2.54, 2.91, 18.97], [3.79, 0.73, 18.97], [1.26, 0.72, 19.02]], "relaxed_positions_A": [[1.26, 0.72, 6.77], [-0.0, 1.45, 8.8], [0.0, 0.0, 10.83], [1.27, 0.73, 12.87], [0.02, 1.45, 14.93], [2.53, 4.36, 16.97], [0.0, 2.91, 6.77], [-1.26, 3.64, 8.8], [-1.26, 2.19, 10.83], [0.01, 2.91, 12.88], [-1.25, 3.64, 14.93], [-1.25, 2.18, 16.97], [3.79, 0.72, 6.77], [2.52, 1.45, 8.8], [2.53, 0.0, 10.83], [3.8, 0.73, 12.88], [2.54, 1.45, 14.93], [0.03, 4.35, 16.97], [2.52, 2.91, 6.77], [1.26, 3.64, 8.8], [1.27, 2.19, 10.83], [2.53, 2.91, 12.88], [1.28, 3.64, 14.92], [1.28, 2.19, 16.97], [2.54, 4.36, 29.04], [0.03, 4.35, 29.04], [1.28, 2.18, 29.04], [3.8, 2.17, 29.14], [2.55, 1.45, 27.07], [0.01, 1.45, 27.07], [-1.24, 3.62, 27.07], [1.29, 3.63, 27.08], [0.02, 2.9, 25.07], [2.55, 2.9, 25.07], [3.8, 0.72, 25.07], [1.28, 0.72, 25.06], [2.54, 4.36, 23.05], [0.02, 4.36, 23.05], [1.28, 2.18, 23.05], [3.8, 2.17, 23.07], [2.55, 1.45, 21.05], [0.01, 1.45, 21.05], [-1.24, 3.62, 21.05], [1.28, 3.63, 21.02], [0.01, 2.9, 19.01], [2.55, 2.9, 19.02], [3.8, 0.73, 19.01], [1.28, 0.72, 19.09]], "largest_force_eV_per_A": 0.01}, "run_times": ["structure search with the learned potential PET-MAD and D3 (48 atoms): 79 s on 16 vCPUs (Intel Xeon).", "r²SCAN+rVV10 relaxation of a slab in our DFT code, 3 runs (24 to 48 atoms): 22 to 89 s each on 16 vCPUs (AMD EPYC).", "r²SCAN+rVV10 single point of a slab in our DFT code, 3 runs (24 to 48 atoms): 17 to 103 s each on 16 vCPUs (AMD EPYC)."]}